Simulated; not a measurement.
{"formula": "GeSi3", "space_group": "P-4m2", "property": "phonon spectrum", "method": {"name": "harmonic phonons by finite displacements in r²SCAN", "program": "The DFT code for the forces and phonopy 4.13 for the interpolation, with our own scripts for the force constants and sums", "known_error": "In our tests of r²SCAN on insulators without moments, the highest optical frequency at Γ, without any longitudinal shift, was typically 1.3% from the measured one (91 crystals) and the entropy at 298 K 1.2% (62), with nine in ten within about 6 and 4%, but one soft polar mode was 30% too low."}, "notes": ["The force constants are from frozen waves at 10 distinct wavevectors, on a superlattice that is at least 15 Å across.", "The LO–TO splitting is from Born charges and ε∞ found by perturbation theory with r²SCAN.", "The sums over the modes are given whether or not the crystal survives to each temperature, and leave out anharmonicity and thermal expansion.", "An instability between the calculated wavevectors could be missed, as could a weak one to a uniform strain.", "The Debye temperature is that of a Debye spectrum with the same mean frequency, and can lie far from the usual one, which rests on the sound waves.", "The dispersion's lines are in the reciprocal axes of the conventional cell, and run from Γ up to the wave that doubles the primitive cell. A point with * is interpolated, which is least sure for the lowest branches, and can make a real mode imaginary. At ζ = 0 the longitudinal modes have their shift for that direction."], "values": {"has_imaginary_modes": false, "highest_frequency_cm-1": 494, "optical_frequencies_at_gamma_cm-1": [134, 134, 311, 391, 391, 411, 487, 494, 494], "frequencies_at_zone_boundary_cm-1": {"R": [85, 91, 103, 116, 281, 323, 394, 399, 400, 455, 472, 490], "Z": [97, 97, 132, 132, 174, 240, 389, 389, 418, 474, 474, 491], "X": [104, 143, 150, 171, 234, 271, 372, 389, 389, 444, 474, 476], "M": [109, 126, 126, 160, 313, 313, 383, 409, 414, 443, 443, 452], "A": [146, 168, 168, 213, 284, 284, 346, 356, 404, 436, 436, 460]}, "dispersion_cm-1": {"(ζ, 0, 0)": {"ζ = 0": [0, 0, 0, 134, 134, 311, 391, 391, 411, 487, 494, 494], "ζ = 1/8*": [36, 47, 78, 137, 157, 302, 381, 390, 410, 480, 492, 492], "ζ = 1/4*": [68, 95, 135, 143, 202, 285, 360, 389, 410, 466, 485, 485], "ζ = 3/8*": [94, 134, 144, 166, 228, 275, 355, 389, 404, 451, 477, 478], "ζ = 1/2": [104, 143, 150, 171, 234, 271, 372, 389, 389, 444, 474, 476]}, "(ζ, ζ, 0)": {"ζ = 0": [0, 0, 0, 134, 134, 311, 391, 391, 411, 487, 494, 494], "ζ = 1/8*": [62, 63, 102, 159, 163, 295, 373, 390, 409, 473, 486, 492], "ζ = 1/4": [108, 109, 156, 191, 230, 275, 351, 384, 407, 445, 467, 482], "ζ = 3/8*": [116, 125, 144, 173, 289, 298, 380, 381, 408, 436, 457, 463], "ζ = 1/2": [109, 126, 126, 160, 313, 313, 383, 409, 414, 443, 443, 452]}, "(0, 0, ζ)": {"ζ = 0": [0, 0, 0, 134, 134, 311, 391, 391, 411, 487, 494, 494], "ζ = 1/8*": [34, 34, 55, 135, 135, 303, 391, 391, 412, 488, 492, 492], "ζ = 1/4*": [64, 64, 106, 135, 135, 284, 390, 390, 415, 485, 485, 489], "ζ = 3/8*": [87, 87, 134, 134, 151, 257, 389, 389, 417, 478, 478, 491], "ζ = 1/2": [97, 97, 132, 132, 174, 240, 389, 389, 418, 474, 474, 491]}}, "density_of_states": {"bin_width_cm-1": 25, "percent_of_modes": [0, 0, 1, 4, 8, 11, 5, 4, 2, 2, 5, 6, 1, 0, 6, 11, 8, 5, 10, 10]}, "mean_frequency_cm-1": 300, "mean_frequency_by_element_cm-1": {"Ge": 192, "Si": 337}, "debye_temperature_of_the_mean_frequency_K": 576, "widest_gap_cm-1": 23, "branch_groups": [{"branches": 6, "range_cm-1": [0, 323], "kinetic_energy_percent": {"Si": 58, "Ge": 42}}, {"branches": 3, "range_cm-1": [346, 418], "kinetic_energy_percent": {"Si": 86, "Ge": 14}}, {"branches": 3, "range_cm-1": [434, 494], "kinetic_energy_percent": {"Si": 99}}], "zero_point_energy_meV_per_atom": 55.9, "vibrational_free_energy_meV_per_atom": {"50 K": 56, "100 K": 54, "200 K": 44, "298 K": 26, "600 K": -69, "1000 K": -251}, "vibrational_entropy_J_per_K_mol_atoms": {"50 K": 1.3, "100 K": 5.3, "200 K": 14.1, "298 K": 21.6, "600 K": 37.3, "1000 K": 49.6}, "isochoric_heat_capacity_J_per_K_mol_atoms": {"50 K": 3.2, "100 K": 8.8, "200 K": 16.8, "298 K": 20.5, "600 K": 23.7, "1000 K": 24.5}, "isochoric_specific_heat_at_298_K_J_per_g_K": 0.523, "mean_on_site_force_constant_N_per_m": {"Ge": 206, "Si": 215}, "rms_displacement_along_one_axis_at_298_K_Å": {"Ge": 0.078, "Si": 0.078}, "rms_displacement_along_one_axis_at_0_K_Å": {"Ge": 0.04, "Si": 0.048}, "rms_displacement_by_axis_at_298_K_Å": {"Ge": {"c": 0.078, "perpendicular to c": 0.078}, "Si": {"c": 0.078, "perpendicular to c": 0.078}}}, "measured": ["Measured on Si0.75Ge0.25 (diamond-type random alloy, Fd-3m): highest zone-centre phonon 502 cm⁻¹ (film, 300 K, Raman scattering)."], "structure": {"cell": {"a": 3.885, "c": 5.493}, "sites": [["Ge", "1a", 0, 0, 0], ["Si", "1c", 0.5, 0.5, 0.5], ["Si", "2g", 0, 0.5, 0.2549]], "relaxed_in": "r²SCAN", "starting_structure": "an ordered model of a disordered alloy, made by putting other elements into a structure from the Materials Project or the Crystallography Open Database and relaxing it with the learned potential PET-OMat"}, "ground_state": {"method": "r²SCAN", "program": "dft", "energy_above_hull_meV_per_atom": 8, "magnetic_order": "none"}, "notes_on_the_results": {"notes": ["The optical frequencies at Γ are without the shift of the longitudinal modes, which takes none above the highest.", "The zone's boundary is listed only where a wave doubles the cell. The softest mode there has 75% of its kinetic energy on Ge and 25% on Si, and moves the atoms mostly perpendicular to c.", "The remaining notes are on the crystal's structure and ground state.", "At its size, the gap in r²SCAN is typically 20 to 40% too narrow, by our tests, and can be under half the real one."]}, "run_times": {"this_property": ["r²SCAN single point, 7 runs (4 atoms, 864 k-points): 11 to 23 s each on 4 vCPUs (AMD EPYC), summing to 2.1 min.", "r²SCAN single point, 35 runs: from 8 s (8 atoms, 432 k-points) to 36 s (16 atoms, 216 k-points) on 16 vCPUs (AMD EPYC), summing to 11 min.", "r²SCAN DFPT permittivity and Born charges with their ground state (4 atoms, 256 k-points, 1,372-point k-mesh for the density and further k-points of its own for the field's response): 26 s on 4 vCPUs (AMD EPYC).", "phonopy, phonon spectrum and thermal properties from given force constants (4 atoms): 3 s on 4 vCPUs (AMD EPYC).", "phonopy, phonon density of states from given force constants (4 atoms): 2 s on 4 vCPUs (AMD EPYC).", "phonopy, phonon dispersion from given force constants (4 atoms): 2 s on 4 vCPUs (AMD EPYC).", "Together these used 3.1 vCPU-hours."]}}